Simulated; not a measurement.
{"formula": "AuSn2Se4", "space_group": "Cc", "property": "Mössbauer parameters", "of": {"nucleus": "197Au"}, "method": {"name": "r²SCAN+rVV10", "program": "dft", "known_error": "Those of linear gold(I) were 11 to 38% too small, and those of square-planar gold(III) up to 1.9 mm/s off, most of all where the measured one is near zero."}, "notes": ["Spin–orbit coupling is left out, which can move the gradients at and beside Au and Sn. In our tests it moved some heavy elements' by next to nothing, and Bi's in Bi₂Se₃ by over half."], "values": {"sites": {"Au": {"isomer_shift_mm_per_s": null, "quadrupole_splitting_mm_per_s": -3.3, "Vzz_1e21_V_per_m2": -31.1, "asymmetry": 0.09, "Vzz_axis": "towards a neighbouring Se"}}}, "structure": {"cell": {"a": 10.274, "b": 11.808, "c": 7.825, "beta": 131.02}, "sites": [["Au", "4a", 0, 0.1258, 0], ["Sn", "4a", 0.0725, 0.4888, 0.7292], ["Sn", "4a", 0.3451, 0.2386, 0.7743], ["Se", "4a", 0.0612, 0.2564, 0.7391], ["Se", "4a", 0.1239, 0.2708, 0.2928], ["Se", "4a", 0.3238, 0.0063, 0.7645], ["Se", "4a", 0.3324, 0.4794, 0.7101]], "relaxed_in": "r²SCAN+rVV10", "starting_structure": "a calculated one from the Alexandria database"}, "ground_state": {"method": "r²SCAN+rVV10", "program": "dft", "energy_above_hull_meV_per_atom": 91, "magnetic_order": "none"}, "notes_on_the_results": {"notes": ["The parameters are for atoms at rest. Velocities are for the γ ray of 77.3 keV. The splitting has the sign of eQVzz, for the ground level's tabulated quadrupole moment Q of +547 mb (Stone, IAEA, INDC(NDS)-0833, 2021).", "At Au the isomer shift comes out as +0.61 mm/s.", "By Löwdin's projections in the DFT code, Au's d orbitals hold 9.68 electrons, and dxy + dx²−y² − (dxz + dyz)/2 − dz² is +0.18, with z along the axis of Vzz. These counts move charge from anions to cations, so they compare only between sites with like neighbours, and to about 0.03 electron. A positive imbalance makes Vzz more positive, but uneven p orbitals, which aren't counted, often outweigh it.", "The isomer shift is against a source in Pt, from the density at the nucleus by a straight line that is fitted to the measured shifts of 12 sites. It misses those by nearly a fifth of their range, so the shift isn't given as a value.", "The remaining notes are on the crystal's structure and ground state.", "The crystal's structure is within 0.1 Å of space group I4_1md."]}, "run_times": {"this_property": ["r²SCAN+rVV10 single point with electric field gradients (14 atoms, 8×8×8 k-mesh): 50 s on 16 vCPUs (Intel Xeon).", "r²SCAN+rVV10 single point with electric field gradients on a coarser k-mesh as a check (14 atoms, 288 k-points): 2.6 min on 4 vCPUs (Intel Xeon).", "r²SCAN+rVV10 single point (14 atoms, 288 k-points): 54 s on 16 vCPUs (AMD EPYC).", "Together these used 38 vCPU-minutes."]}}